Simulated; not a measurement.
{"formula": "C6H8AgIN2", "space_group": "P-1", "property": "relaxed structure and formation energy", "method": {"name": "r²SCAN+rVV10", "program": "dft", "known_error": "On molecular and organic crystals with hydrogen in our tests, none with a Hubbard U, it put 14 formation energies 0.1 eV per atom below their measured enthalpies, and made volumes 5% too small, on average. Its competing phases and elements may have used any of our builds. Put on one zero, their energies agreed within 0.13 meV per atom in nine of ten, but about one magnetic run in fifty ended in another state."}, "notes": ["The values with spin–orbit coupling rest on a further run, with no atom moved. All the others leave it out.", "The hull is built from a list of measured and predicted phases of these elements, in the same method. Most of those were relaxed by a learned potential and then loosely by DFT, which in a few left the potential's cell as it was.", "In our tests the cohesive energies of 22 transition metals missed by 0.4 eV per atom on average, and a compound carries its elements' errors in proportion.", "The formation energy leaves out zero-point energy, which matters with so much hydrogen, and in our tests those of compounds rich in N–H bonds lay 0.06 to 0.19 eV per atom below their measured enthalpies.", "An organic compound can lie far above the hull and still keep, since its bonds change only over high barriers.", "The groups are judged by their atoms' distances, and leave out bonds to metals.", "A label such as C1 counts that element's sites, in the structure's order.", "The formation energy is relative to fcc Ag, graphite, N₂ molecules, H₂ molecules and solid I₂.", "Our list of phases has no other structure of this formula, so none was compared.", "r²SCAN+rVV10 puts Cu's and Ag's filled d levels too high, so such a compound's gap is typically 0.6 to 1.1 eV too narrow, and can close."], "caution": "Some of these results are doubtful; see the notes after them.", "structure": {"cell": {"a": 4.496, "b": 9.459, "c": 10.604, "alpha": 111.92, "beta": 94.2, "gamma": 96.03}, "sites": [["Ag", "2i", 0.2349, 0.028, 0.4236], ["C", "2i", 0.1583, 0.2194, 0.1358], ["C", "2i", 0.3073, 0.3448, 0.2474], ["C", "2i", 0.3807, 0.6007, 0.9064], ["C", "2i", 0.4596, 0.7807, 0.1565], ["C", "2i", 0.4576, 0.563, 0.7745], ["C", "2i", 0.4592, 0.2709, -0.0126], ["N", "2i", 0.2308, 0.1821, 0.0085], ["N", "2i", 0.3325, 0.9263, 0.197], ["H", "2i", -0.0299, 0.1456, 0.1483], ["H", "2i", 0.1427, 0.9114, 0.1309], ["H", "2i", 0.1961, 0.5323, 0.9272], ["H", "2i", 0.238, 0.3694, 0.3482], ["H", "2i", 0.2956, 0.6935, 0.1671], ["H", "2i", 0.335, 0.4639, 0.6901], ["H", "2i", 0.3401, 0.2026, 0.7712], ["H", "2i", 0.4835, 1.0082, 0.187], ["I", "2i", 0.1854, 0.7631, 0.496]], "relaxed_in": "r²SCAN+rVV10", "before_relaxation": {"source": "a measured one from the Crystallography Open Database", "space_group": "P-1", "cell": {"a": 4.579, "b": 10.263, "c": 10.323, "alpha": 112.54, "beta": 94.41, "gamma": 96.14}, "sites": [["Ag", "2i", 0.243, 0.0247, 0.4065], ["C", "2i", 0.216, 0.267, 0.181], ["C", "2i", 0.343, 0.399, 0.277], ["C", "2i", 0.377, 0.5863, 0.902], ["C", "2i", 0.439, 0.796, 0.138], ["C", "2i", 0.453, 0.526, 0.766], ["C", "2i", 0.489, 0.2802, 0.0107], ["N", "2i", 0.283, 0.202, 0.05], ["N", "2i", 0.305, 0.924, 0.162], ["H", "2i", 0.071, 0.217, 0.21], ["H", "2i", 0.0905, 0.9032, 0.1013], ["H", "2i", 0.235, 0.536, 0.932], ["H", "2i", 0.291, 0.436, 0.368], ["H", "2i", 0.305, 0.729, 0.16], ["H", "2i", 0.366, 0.434, 0.706], ["H", "2i", 0.38, 0.179, 0.7975], ["H", "2i", 0.4236, 0.9987, 0.1345], ["I", "2i", 0.1774, 0.7921, 0.4996]]}}, "values": {"formation_energy_eV_per_atom": -0.09, "energy_above_hull_meV_per_atom": 175, "cohesive_energy_eV_per_atom": 4.49, "band_gap_eV": 2.62, "gap_is_direct": true, "least_direct_gap_eV": 2.62, "density_g_per_cm3": 2.76, "volume_Å3_per_atom": 11.47, "magnetic_order": "none", "formation_energy_with_spin_orbit_eV_per_atom": -0.089, "band_gap_with_spin_orbit_eV": 2.52, "least_direct_gap_with_spin_orbit_eV": 2.53, "covalent_groups_of_non_metals_per_formula_unit": {"C6H8N2": 1}, "dimensions_of_bonding": 1, "is_polar": false, "nearest_neighbours_Å": {"N–H": 1.02, "C–H": 1.08, "C–N": 1.34, "Ag–N": 2.33, "Ag–I": 2.82}, "neighbours": {"Ag": "1 N at 2.33 Å, 3 I (1 at 2.82, 1 at 2.87 and 1 at 2.96 Å) and 2 Ag at 2.88 and 2.99 Å [AgNI₃, with angles of 91 to 121°]", "C1": "1 H at 1.09 Å, 1 N at 1.34 Å and 1 C at 1.39 Å (N–C–C 123°)", "C2, C3 and C5": "1 H at 1.08 to 1.09 Å and 2 C at 1.39 Å (C–C–C 118 to 119°)", "C4": "2 H at 1.09 and 1.10 Å (107° apart), 1 N at 1.47 Å and 1 C at 1.50 Å (N–C–C 112°)", "C6": "1 N at 1.34 Å and 2 C at 1.39 and 1.50 Å", "N1": "2 C at 1.34 Å (118° apart)", "N2": "2 H at 1.02 and 1.03 Å (107° apart), 1 C at 1.47 Å and 1 Ag at 2.33 Å (C–N–Ag 115°)", "H1, H3, H4, H5, H6 and H7": "1 C at 1.08 to 1.10 Å", "H2": "1 N at 1.03 Å, facing 1 N at 2.03 Å (N–H···N 164°)", "H8": "1 N at 1.02 Å", "I": "3 Ag (1 at 2.82, 1 at 2.87 and 1 at 2.96 Å)"}, "shortest_distances_of_other_pairs_Å": {"Ag–C": 3.24}, "lowest_mixture_of_other_formulas": [{"formula": "NH4I", "space_group": "P4/nmm", "share_of_atoms": 0.333, "formation_energy_eV_per_atom": -0.499, "structure_is_from": "the Materials Project"}, {"formula": "C", "share_of_atoms": 0.319}, {"formula": "NH3", "space_group": "P2_13", "share_of_atoms": 0.222, "formation_energy_eV_per_atom": -0.365, "structure_is_from": "the Materials Project"}, {"formula": "CH4", "space_group": "I-43m", "share_of_atoms": 0.069, "formation_energy_eV_per_atom": -0.258, "structure_is_from": "the Materials Project"}, {"formula": "Ag", "share_of_atoms": 0.056}], "energy_above_that_mixture_meV_per_atom": 175}, "measured": ["Measured at 293 K: a = 4.579 Å, b = 10.263 Å, c = 10.323 Å, α = 112.54°, β = 94.41° and γ = 96.14° (Zuffa et al., Faraday Discussions, 2022; COD 1567253). The relaxed volume is 6.5% smaller. In the measured cell, the relaxed fractional coordinates put the farthest atom 0.82 Å from its measured place.", "Measured: volume 12.27 Å³/atom (293 K, diffraction)."], "notes_on_the_results": {"notes": ["DFT reaches this structure both by itself and after a learned potential has taken the relaxation's first steps. No distortion of lower symmetry was looked for, except any that an order of spins or orbitals brings, so the crystal may be unstable against one.", "The crystal's relaxation moved far from the starting structure.", "Its volume ends 7% smaller and its cell's b ends 8% shorter than in the measured structure from which it began. The calculation leaves out thermal and zero-point expansion.", "Through its 1 N and 3 I, Ag shares edges with 2 Ag, and corners with 2 Ag (Ag–I–Ag 102°). That count leaves out C.", "The strongest bonds, judged by their lengths, form chains, and the shortest contact between those is H–H at 2.37 Å. Between atoms other than H it is C–N at 3.23 Å.", "No moments survive from a start with parallel spins.", "The band gap is direct, at a point near k = (0, 0.21, 0.03). The valence bands are as high at the zone-boundary point k = (0, 0, 0.5), to within 0.01 eV. Here k is in the reciprocal axes of the conventional cell."]}, "run_times": {"relaxation_and_ground_state": ["The learned potential PET-MAD, first guess at the structure, which DFT may not use (36 atoms): 37 s on 4 vCPUs (AMD EPYC).", "r²SCAN+rVV10 single point, 3 runs (36 atoms): from 7 s (16 k-points) to 13 s (24 k-points, spin-polarised) on 16 vCPUs (AMD EPYC), summing to 33 s.", "r²SCAN+rVV10 relaxation, 5 runs (36 atoms): from 13 s (24 k-points, 2 steps) to 90 s (24 k-points, 21 steps) on 16 vCPUs (AMD EPYC), summing to 3.2 min.", "r²SCAN+rVV10 single point with band energies, 2 runs (36 atoms, 24 k-points): 12 s (bands at 31 k-points) and 15 s (bands at 68 k-points) on 16 vCPUs (AMD EPYC).", "r²SCAN+rVV10+SOC single point with band energies (36 atoms, 16 k-points, bands at 12 k-points): 23 s on 16 vCPUs (AMD EPYC).", "Together these used 76 vCPU-minutes."]}}